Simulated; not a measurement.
{"formula": "Sc2ZrAl2", "space_group": "Cmcm", "property": "Bader charges", "method": {"name": "r²SCAN, with Bader's analysis of the density", "program": "our DFT code", "known_error": "In our tests on over 100 crystals, our DFT code's and VASP's mean charges of an element differed by 0.01 e in the median, and by about 0.3 e at most, in perchlorates, where our DFT code's match a calculation with all the electrons."}, "notes": ["Sites are numbered by element in the order of the structure's list, and are given only where an element's atoms differ by 0.05 e or more.", "A Bader charge is not an oxidation state: in a salt it's usually smaller, and in an alloy it also counts how the atoms share the space.", "Our own script averages the atoms' charges, and gives any maximum of the density on a bond between two like atoms of a non-metal or metalloid to those atoms.", "Electrons between the atoms, as in an electride, count as an atom's unless the density has a maximum there."], "caution": "The crystal's structure or ground state is in some doubt; see the notes after the results.", "values": {"mean_charges_e": {"Sc": 1.21, "Zr": 0.12, "Al": -1.26}, "charges_of_unlike_sites_e": {"Sc1": 1.29, "Sc2": 1.13, "Al1": -1.17, "Al2": -1.36}, "mean_basin_volumes_Å3": {"Sc": 13.2, "Zr": 23.3, "Al": 25.7}}, "structure": {"cell": {"a": 4.048, "b": 22.882, "c": 4.365}, "sites": [["Sc", "4c", 0, 0.0477, 0.25], ["Sc", "4c", 0, 0.2445, 0.25], ["Zr", "4c", 0, 0.8571, 0.25], ["Al", "4c", 0, 0.4525, 0.25], ["Al", "4c", 0, 0.6484, 0.25]], "relaxed_in": "r²SCAN", "starting_structure": "a calculated one from the Alexandria database"}, "ground_state": {"method": "r²SCAN", "program": "our DFT code", "energy_above_hull_meV_per_atom": 51, "magnetic_order": "antiferromagnetic"}, "notes_on_the_results": {"notes": ["The remaining notes are on the crystal's structure and ground state.", "Only some starts reach its moments, and DFT often gives such a metal moments that the real one lacks, so this one's may not be real.", "In its magnetic order, a distortion shifts atoms by up to 0.01 Å, which is averaged out in the structure that is given."]}, "run_times": {"this_property": ["Our DFT code, r²SCAN single point with Bader charges (20 atoms, 240 k-points, spin-polarised): 78 s on 16 vCPUs (AMD EPYC)."]}}